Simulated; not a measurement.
{"material": "I4/mmm Gd₂BiO₂(101) on P-31m Ta₂N(10-10)", "family": "joints between two conductors", "design": {"substrate": "Ta2N", "film": "Gd2BiO2", "fit": 1}, "method": "One abrupt interface between two stoichiometric slabs in vacuum, at 0 K, with the film strained to the substrate. Each crystal was relaxed beforehand in r²SCAN+rVV10 in VASP. The learned potential PET-MAD ranked its faces and endings, and with D3 chose the arrangement, and but for a ferromagnet set the film's thinning and inner displacements and each slab's far face, which DFT holds as they are. r²SCAN+rVV10 in our DFT code (PAW, 480 eV, dipole correction) relaxed up to 6 Å on each side of the interface, and the same atoms of each slab alone, for up to three pairs of endings. The values are those of the pair with the highest work of separation less what its two cuts cost in the potential.", "check_against_measurements": {"summary": "The works were compared with published values for 30 pairs. The 6 pairs of solid elements, whose values rest on estimated surface energies, were 0.27 J/m² off (root mean square), but the 24 of a metal on a carbide, nitride or boride, mostly measured as liquid drops and then raised by 28% (the median by which the solid metals' calculated surface energies exceed their liquids' measured surface tensions), were 1.3 J/m² too high on average, and their differences hardly beat predicting none (1.15 against 1.26 J/m²). The work functions of 41 faces, nearly all of elements, were 0.31 eV off, and 0.11 eV too low on average. Works between other compounds, and the distance, are unchecked. About a fifth of the library was added after this comparison: most of its magnets, ordered alloys and semimetals, every crystal of over 24 atoms, and those with Pr, Nd or a noble gas.", "properties": {"work of separation": {"bar": "missed, with an error in a change of 1.18 J/m², against a bar of 0.45 and 1.44 for predicting no change", "least_change_taken_as_resolved": "1.45 J/m²"}, "contact potential": {"bar": "missed, with an error in a change of 0.41 eV, against a bar of 0.30 and 0.82 for predicting no change", "least_change_taken_as_resolved": "0.45 eV"}}}, "known_limit": "Where our DFT code holds a lanthanide's 4f shell in the core, it uses pslibrary's PAW files with an added f projector. That projector was set by agreement with VASP, so a repeat in VASP isn't wholly independent. Where a line on other endings gives only their values, their warnings weren't printed. Such an ending may have a field, charge in its bands, next to no gap or rearranged atoms, as about half of those in a test of junctions did.", "warnings": ["The 4f electrons of Gd are held in the core, as for a trivalent atom.", "Nothing tests whether the two crystals would react, or whether this interface could be grown. Other faces, endings or oxygen contents can give very different values."], "substrate": {"formula": "Ta2N", "space_group": "P-31m", "lattice_lengths_A": [5.279, 5.279, 4.923], "face": "(10-10)", "cells_in_the_ending": 1, "outer_planes_before_relaxing": "Ta₂N, Ta₂N at 1.5 Å", "bare_work_function_eV": 4.26}, "film": {"formula": "Gd2BiO2", "space_group": "I4/mmm", "lattice_lengths_A": [3.882, 3.882, 13.511], "face": "(101)", "cells_in_the_ending": 1, "outer_planes_before_relaxing": "Bi, O at 0.9 Å, Gd at 1.2 Å, Gd at 2.5 Å", "bare_work_function_eV": 3.67}, "fit": "3 cells of Gd₂BiO₂(101) on 3 of Ta₂N(10-10), with [11-1] along [1-213], in 78.0 Å² and 141 atoms; the film is strained by −0.7% and −4.1% in the plane and +3.0% along its normal", "values": {"work_of_separation_J_per_m2": 2.38, "shortest_distance_across_A": 2.09, "contact_potential_eV": -0.59}, "standard_errors": {"work_of_separation_J_per_m2": 0.06, "contact_potential_eV": 0.39, "shortest_distance_across_A": 0.04}, "definitions": {"work_of_separation_J_per_m2": "The energy to part the interface into two relaxed slabs, with the film still strained.", "shortest_distance_across_A": "The shortest distance between an atom of the substrate and one of the film.", "contact_potential_eV": "The film's work function less the substrate's, on the bare faces that join.", "standard_errors": "Rough allowances for tied endings, a field in a slab or charge in r²SCAN's bands. They aren't statistical, and leave out the method's own error."}, "search": ["the learned potential PET-MAD, with D3's dispersion, relaxed 30 placings of 3 pairs of endings, and has a work of separation of 2.47 J/m² for this one", "Ta₂N ends, before relaxing and in one cell of its face, in Ta₂N, Ta₂N at 1.5 Å", "Gd₂BiO₂ ends, before relaxing and in one cell of its face, in Bi, O at 0.9 Å, Gd at 1.2 Å, Gd at 2.5 Å", "the potential has no spin, and was given Y in place of Gd"], "other_endings": ["in the same DFT with Gd₂BiO₂ ending in Gd, O at 0.3 Å, Bi at 1.2 Å, O at 2.2 Å, which ranks 0.01 J/m² behind: contact potential −1.37 eV and work of separation 2.50 J/m²", "in the same DFT with Gd₂BiO₂ ending in O, Gd at 0.3 Å, Gd at 1.6 Å, O at 1.9 Å, which ranks 0.12 J/m² behind: contact potential −2.00 eV and work of separation 2.27 J/m²", "another pair of endings ties with the first, in this ranking or in the potential's alone, so its values could have come first"], "bonding": "shortest distance across 2.09 Å (O–Ta, the film's atom first); contacts within 1.17 times their covalent radii and 0.7 Å of both atoms' shortest: O–Ta 5.1 per nm² at 2.09–2.30 Å, Gd–N 2.6 per nm² at 2.48–2.53 Å, Bi–Ta 6.4 per nm² at 2.67–3.35 Å", "structure": {"cell_A": [[4.923, 5.279, 0.0], [-9.846, 5.279, 0.0], [0.0, 0.0, 40.96]], "symbols": "Ta Ta N Ta Ta N Ta Ta N Ta Ta N Ta Ta N Ta Ta N Ta Ta N Ta Ta N Ta Ta N Ta Ta N Ta Ta N Ta Ta N Ta Ta N Ta Ta N Ta Ta N Ta Ta N Ta Ta N Ta Ta N Ta Ta N Ta Ta N Ta Ta N Ta Ta N Ta Ta N Ta Ta N Ta Ta N Ta Ta N Ta Ta N O Gd Gd O Bi O Gd Gd O Bi O Gd Gd O Bi O Gd Gd O Bi O Gd Gd O Bi O Gd Gd O Bi O Gd Gd O Bi O Gd Gd O Bi O Gd Gd O Bi O Gd Gd O Bi O Gd Gd O Bi O Gd Gd O Bi", "substrate_atoms": 81, "positions_from_the_learned_potential_A": [[-3.5, 9.63, 6.7], [-1.43, 6.21, 6.71], [-2.46, 7.92, 6.55], [-6.13, 3.54, 8.08], [-3.71, 7.02, 8.08], [-0.0, 0.0, 8.01], [-1.22, 6.14, 9.61], [-3.71, 9.7, 9.61], [-2.46, 7.92, 9.6], [-3.7, 7.05, 11.14], [-6.14, 3.51, 11.14], [-7.38, 5.28, 11.13], [-1.21, 6.16, 12.66], [-3.71, 9.68, 12.66], [-4.92, 7.92, 12.66], [-6.14, 3.53, 14.17], [-3.72, 7.04, 14.19], [-2.48, 5.28, 14.18], [-3.7, 9.69, 15.69], [-1.2, 6.17, 15.66], [-2.47, 7.92, 15.71], [-6.08, 3.55, 17.2], [-3.74, 7.05, 17.26], [-4.91, 5.3, 17.34], [-1.4, 6.2, 18.5], [-3.57, 9.64, 18.64], [-2.34, 7.97, 18.71], [1.42, 4.35, 6.7], [-6.36, 6.21, 6.71], [2.46, 2.64, 6.55], [-6.13, 8.82, 8.08], [1.21, 1.74, 8.08], [-0.0, 5.28, 8.01], [-6.14, 6.14, 9.61], [1.21, 4.42, 9.61], [2.46, 2.64, 9.6], [1.22, 1.77, 11.14], [-6.14, 8.79, 11.14], [2.46, 5.28, 11.13], [-6.14, 6.16, 12.66], [1.21, 4.4, 12.66], [-0.0, 2.64, 12.66], [-6.15, 8.79, 14.18], [1.23, 1.76, 14.17], [-7.38, 5.28, 14.18], [1.19, 4.4, 15.68], [-6.13, 6.15, 15.71], [2.45, 2.64, 15.7], [-6.12, 8.79, 17.21], [1.16, 1.76, 17.2], [-4.92, 10.53, 17.26], [-6.38, 6.16, 18.68], [1.38, 4.41, 18.61], [2.43, 2.62, 18.64], [-3.5, 4.35, 6.7], [-1.43, 0.93, 6.71], [-2.46, 2.64, 6.55], [-1.21, 3.54, 8.08], [1.21, 7.02, 8.08], [-4.92, 5.28, 8.01], [-1.22, 0.86, 9.61], [-3.71, 4.42, 9.61], [-2.46, 2.64, 9.6], [1.22, 7.05, 11.14], [-1.22, 3.51, 11.14], [-2.46, 5.28, 11.13], [-1.21, 0.88, 12.66], [-3.71, 4.4, 12.66], [-0.0, 7.92, 12.66], [-1.22, 3.51, 14.2], [1.21, 7.05, 14.2], [2.46, 5.28, 14.18], [-3.69, 4.42, 15.75], [-1.22, 0.87, 15.69], [-2.46, 2.64, 15.74], [-1.22, 3.48, 17.29], [1.2, 7.05, 17.28], [-0.01, 5.26, 17.22], [-1.23, 0.88, 18.76], [-3.64, 4.34, 18.84], [-2.48, 2.61, 18.8], [-4.22, 7.4, 34.41], [-5.4, 9.15, 33.93], [1.6, 2.49, 32.72], [-6.09, 7.85, 32.43], [-7.85, 4.56, 31.83], [1.81, 2.89, 30.58], [-5.87, 8.27, 30.16], [1.04, 1.42, 29.02], [-6.64, 6.84, 28.69], [-3.51, 8.76, 27.75], [1.26, 1.88, 26.8], [-6.42, 7.29, 26.48], [-9.32, 5.74, 25.26], [-7.14, 5.87, 24.89], [-3.98, 7.8, 23.89], [-9.03, 6.14, 23.03], [-6.85, 6.31, 22.77], [-4.81, 10.08, 21.48], [-7.59, 5.11, 20.51], [-4.37, 7.03, 20.54], [2.34, 3.88, 34.41], [1.17, 5.63, 33.93], [-1.68, 4.25, 32.72], [0.48, 4.33, 32.43], [-1.28, 1.04, 31.83], [-1.47, 4.65, 30.58], [0.7, 4.75, 30.16], [-2.24, 3.18, 29.02], [-0.07, 3.32, 28.69], [3.05, 5.24, 27.75], [-2.03, 3.64, 26.8], [0.14, 3.77, 26.48], [-2.79, 2.26, 25.19], [-0.62, 2.33, 24.88], [2.46, 4.42, 24.13], [-2.59, 2.67, 22.89], [-0.4, 2.64, 22.73], [1.72, 6.98, 20.94], [-1.01, 1.31, 20.81], [2.26, 3.55, 21.19], [-0.94, 5.64, 34.41], [-2.11, 7.39, 33.93], [-4.97, 6.01, 32.72], [-2.81, 6.09, 32.43], [-4.56, 2.8, 31.83], [-4.75, 6.41, 30.58], [-2.58, 6.51, 30.16], [-5.52, 4.94, 29.02], [-3.36, 5.08, 28.69], [-0.23, 7.0, 27.75], [-5.31, 5.4, 26.8], [-3.14, 5.53, 26.48], [-6.06, 4.0, 25.21], [-3.9, 4.13, 24.86], [-0.8, 6.16, 23.89], [-5.84, 4.42, 22.88], [-3.64, 4.62, 22.73], [-1.49, 8.56, 20.98], [-4.23, 3.62, 20.75], [-0.85, 5.02, 20.85]], "relaxed_positions_A": [[-3.5, 9.63, 6.7], [-1.43, 6.21, 6.71], [-2.46, 7.92, 6.55], [-6.13, 3.54, 8.08], [-3.71, 7.02, 8.08], [-0.0, 0.0, 8.01], [-1.22, 6.14, 9.61], [-3.71, 9.7, 9.61], [-2.46, 7.92, 9.6], [-3.7, 7.05, 11.14], [-6.14, 3.51, 11.14], [-7.38, 5.28, 11.13], [-1.21, 6.16, 12.66], [-3.71, 9.68, 12.66], [-4.92, 7.92, 12.66], [-6.13, 3.53, 14.19], [-3.72, 7.03, 14.19], [-2.47, 5.27, 14.19], [-3.72, 9.68, 15.68], [-1.21, 6.15, 15.68], [-2.45, 7.92, 15.7], [-6.07, 3.54, 17.25], [-3.72, 7.05, 17.24], [-4.9, 5.31, 17.33], [-1.39, 6.15, 18.51], [-3.6, 9.65, 18.62], [-2.37, 7.94, 18.67], [1.42, 4.35, 6.7], [-6.36, 6.21, 6.71], [2.46, 2.64, 6.55], [-6.13, 8.82, 8.08], [1.21, 1.74, 8.08], [-0.0, 5.28, 8.01], [-6.14, 6.14, 9.61], [1.21, 4.42, 9.61], [2.46, 2.64, 9.6], [1.22, 1.77, 11.14], [-6.14, 8.79, 11.14], [2.46, 5.28, 11.13], [-6.14, 6.16, 12.66], [1.21, 4.4, 12.66], [0.0, 2.64, 12.66], [-6.14, 8.79, 14.18], [1.22, 1.76, 14.18], [-7.38, 5.28, 14.19], [1.21, 4.4, 15.7], [-6.12, 6.15, 15.73], [2.46, 2.63, 15.69], [-6.13, 8.77, 17.24], [1.16, 1.75, 17.22], [-4.95, 10.53, 17.24], [-6.37, 6.13, 18.74], [1.33, 4.33, 18.62], [2.43, 2.61, 18.63], [-3.5, 4.35, 6.7], [-1.43, 0.93, 6.71], [-2.46, 2.64, 6.55], [-1.21, 3.54, 8.08], [1.21, 7.02, 8.08], [-4.92, 5.28, 8.01], [-1.22, 0.86, 9.61], [-3.71, 4.42, 9.61], [-2.46, 2.64, 9.6], [1.22, 7.05, 11.14], [-1.22, 3.51, 11.14], [-2.46, 5.28, 11.13], [-1.21, 0.88, 12.66], [-3.71, 4.4, 12.66], [0.0, 7.92, 12.66], [-1.21, 3.51, 14.2], [1.2, 7.05, 14.2], [2.46, 5.28, 14.18], [-3.69, 4.43, 15.76], [-1.23, 0.86, 15.71], [-2.47, 2.63, 15.74], [-1.23, 3.46, 17.3], [1.2, 7.05, 17.29], [0.0, 5.25, 17.23], [-1.21, 0.88, 18.76], [-3.63, 4.37, 18.86], [-2.49, 2.6, 18.76], [-4.19, 7.4, 34.55], [-5.36, 9.15, 34.07], [1.63, 2.5, 32.86], [-6.05, 7.86, 32.57], [-7.81, 4.57, 31.97], [1.85, 2.9, 30.72], [-5.83, 8.28, 30.3], [1.08, 1.43, 29.16], [-6.6, 6.84, 28.83], [-3.48, 8.76, 27.89], [1.29, 1.89, 26.94], [-6.39, 7.3, 26.62], [-9.3, 5.72, 25.33], [-7.1, 5.89, 24.98], [-4.05, 7.86, 24.07], [-9.0, 6.15, 23.1], [-6.8, 6.34, 22.8], [-4.75, 10.12, 21.46], [-7.54, 5.18, 20.49], [-4.33, 7.07, 20.54], [2.38, 3.88, 34.55], [1.2, 5.63, 34.07], [-1.65, 4.25, 32.86], [0.51, 4.34, 32.57], [-1.25, 1.05, 31.97], [-1.43, 4.66, 30.72], [0.73, 4.76, 30.3], [-2.21, 3.19, 29.16], [-0.04, 3.32, 28.83], [3.09, 5.24, 27.89], [-1.99, 3.64, 26.94], [0.18, 3.78, 26.62], [-2.78, 2.26, 25.27], [-0.58, 2.33, 25.0], [2.44, 4.42, 24.12], [-2.54, 2.69, 22.99], [-0.32, 2.71, 22.82], [1.78, 6.97, 21.03], [-0.98, 1.36, 20.82], [2.32, 3.54, 21.16], [-0.91, 5.64, 34.55], [-2.08, 7.39, 34.07], [-4.93, 6.01, 32.86], [-2.77, 6.1, 32.57], [-4.53, 2.81, 31.97], [-4.71, 6.42, 30.72], [-2.55, 6.52, 30.3], [-5.49, 4.95, 29.16], [-3.32, 5.08, 28.83], [-0.19, 7.0, 27.89], [-5.27, 5.4, 26.94], [-3.11, 5.54, 26.62], [-6.03, 3.99, 25.25], [-3.85, 4.16, 24.96], [-0.74, 6.15, 24.08], [-5.78, 4.42, 22.9], [-3.54, 4.7, 22.79], [-1.36, 8.65, 20.82], [-4.06, 3.68, 20.79], [-0.81, 5.02, 20.86]], "largest_force_eV_per_A": 0.019}, "run_times": ["structure search with the learned potential PET-MAD and D3 (141 atoms): 216 s on 16 vCPUs (AMD EPYC).", "r²SCAN+rVV10 relaxation of a slab in our DFT code, 6 runs (60 to 141 atoms): 232 to 2,266 s each on 16 vCPUs (AMD EPYC, Intel Xeon).", "r²SCAN+rVV10 single point of a slab in our DFT code, 3 runs (141 atoms): 542 to 1,988 s each on 60 vCPUs (AMD EPYC, Intel Xeon).", "r²SCAN+rVV10 relaxation of a slab in our DFT code (81 atoms): 79 s on 16 vCPUs (AMD EPYC).", "r²SCAN+rVV10 single point of a slab in our DFT code (81 atoms): 103 s on 16 vCPUs (AMD EPYC).", "r²SCAN+rVV10 single point of a slab in our DFT code, 3 runs (60 atoms): 160 to 285 s each on 16 vCPUs (AMD EPYC)."]}